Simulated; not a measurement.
{"formula": "Ho2NiB4O10", "space_group": "P2_1/c", "property": "refractive index and optical absorption", "method": {"name": "r²SCAN+U by independent particles, moved to HSE06's gap, without excitons, local fields, phonons or spin–orbit coupling", "program": "our DFT code", "known_error": "We have no test on magnets or with 4f electrons held in the core, and in our tests on 54 other crystals with direct gaps over 1.2 eV, it missed the refractive index measured below the gap by 3% on average."}, "notes": ["In a magnet one shift for all transitions is crude, and those within an ion's own shell, which colour many such crystals, are missing. The 4f electrons of Ho are held in the core, so every transition from or to them is missing, and the real crystal can absorb light below these onsets.", "The onsets share the error of HSE06's gap. In our tests on 44 magnetic insulators of 3d metals, HSE06 missed the measured gap, mostly an edge of absorption, by 0.7 eV on average, and was usually too wide.", "Coordinates of k are in the reciprocal axes of the conventional cell.", "The remaining notes are on the crystal's structure and ground state.", "Ho is calculated as trivalent, with its 4f electrons held in the core, so their moment and levels are left out. Its PAW file is pslibrary's, regenerated with an added f projector that was set by agreement with VASP.", "In our tests on oxides of divalent Mn or Ni, the gap in r²SCAN with a U was mostly too narrow, by up to 1.8 eV.", "r²SCAN+U can choose the wrong magnetic order, or give one to a crystal that really has none."], "caution": "The crystal's structure or ground state is in some doubt; see the notes after the results.", "structure": {"cell": {"a": 4.499, "b": 7.205, "c": 9.343, "beta": 91.28}, "sites": [["Ho", "4e", 0.0039, 0.1014, 0.6654], ["Ni", "2a", 0, 0, 0], ["B", "4e", 0.4633, 0.0961, 0.161], ["B", "4e", 0.472, 0.7349, 0.0849], ["O", "4e", 0.2231, 0.5965, 0.3334], ["O", "4e", 0.2502, 0.6079, 0.0392], ["O", "4e", 0.3217, 0.5925, 0.6427], ["O", "4e", 0.3259, 0.1702, 0.295], ["O", "4e", 0.3319, 0.2068, 0.0373]], "relaxed_in": "r²SCAN+U (U = 2.4 eV on Ni)", "starting_structure": "a measured one from the Crystallography Open Database"}, "values": {"refractive_index_at_long_wavelengths": 1.82, "electronic_permittivity": 3.31, "refractive_index_at_589_nm": 1.84, "refractive_index_at_589_nm_by_polarisation": {"along b": 1.82, "at 42° from c": 1.83, "at 43° from a": 1.86}, "birefringence_at_long_wavelengths": 0.035, "birefringence_at_589_nm": 0.038, "abbe_number": 70, "onset_of_direct_absorption_at_1_per_μm_eV": 5.72, "onset_above_band_gap_eV": 0.46, "onset_of_direct_absorption_at_10_per_μm_eV": 6.22, "direct_absorption_at_589_nm_per_μm": 0, "efficiency_of_an_ideal_solar_cell_0.5_μm_thick_by_direct_absorption_percent": 0.0}, "ground_state": {"method": "r²SCAN+U", "program": "our DFT code", "energy_above_hull_meV_per_atom": 0, "magnetic_order_without_4f_moments": "ferromagnetic", "kind_of_order_is_decided_in_this_method": false}, "notes_on_the_results": {"notes": ["Every transition is moved up by 1.33 eV, which makes the least direct gap 5.68 eV, as in HSE06. The band gap in HSE06 is 5.26 eV, and without a phonon or the flip of a spin nothing is absorbed between the two.", "The transition across r²SCAN+U's least direct gap, at a point near k = (0.29, 0, 0.28), is forbidden or nearly so: its Kane energy 2|p|²/m is under 0.01 eV. The first transition at that point whose mean Kane energy is 1 eV or more lies 2.97 eV higher.", "Some polarisation reaches 1 per μm at 5.70 eV, and at 6.06 eV all of them do, a spread of 0.35 eV. The first polarisation lies nearly perpendicular to the bc plane and the last at 21° from c, 77° apart. In between, the strongest absorption falls back to 0.26 per μm, at 5.92 eV.", "Up to 13 eV, the mean ε₂, smoothed, has peaks of 0.70 at 6.3 eV and 4.7 at 11.9 eV.", "The remaining notes are on the crystal's structure and ground state.", "The magnetic order is undecided, since the lowest states are too close to rank with confidence.", "The gap depends on the order: in r²SCAN+U and on the same k-points, another state, with opposed spins and no net moment, has a gap that is 0.09 eV wider."]}, "run_times": {"this_property": ["Our DFT code, HSE06 single point with band energies (34 atoms, 24 k-points, bands at 6 k-points, spin-polarised): 14 min on 16 vCPUs (Intel Xeon).", "Our DFT code, r²SCAN+U single point with independent-particle optics, 2 runs (34 atoms, 120 k-points, spin-polarised): 79 s (1 k-point for the optics, 80 empty bands) and 27 min (108 empty bands) on 16 vCPUs (AMD EPYC).", "Together these used 11 vCPU-hours."]}}